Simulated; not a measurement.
{"formula": "CsK2Sb", "space_group": "Fm-3m", "property": "phonon spectrum", "method": {"name": "harmonic phonons by finite displacements in r²SCAN+rVV10", "program": "The DFT code for the forces and phonopy 4.13 for the interpolation, with our own scripts for the force constants and sums", "known_error": "In our tests of r²SCAN on insulators without moments, the highest optical frequency at Γ, without any longitudinal shift, was typically 1.3% from the measured one (91 crystals) and the entropy at 298 K 1.2% (62), with nine in ten within about 6 and 4%, but one soft polar mode was 30% too low."}, "notes": ["The force constants are from frozen waves at 8 distinct wavevectors, on a superlattice that is at least 24 Å across.", "The LO–TO splitting is from Born charges and ε∞ found by perturbation theory with r²SCAN.", "The optical frequencies at Γ are without the shift of the longitudinal modes.", "The sums over the modes are given whether or not the crystal survives to each temperature, and leave out anharmonicity and thermal expansion.", "An instability between the calculated wavevectors could be missed, as could a weak one to a uniform strain.", "The Debye temperature is that of a Debye spectrum with the same mean frequency, and can lie far from the usual one, which rests on the sound waves.", "The dispersion's lines are in the reciprocal axes of the conventional cell, and run from Γ up to the wave that doubles the primitive cell. A point with * is interpolated, which is least sure for the lowest branches, and can make a real mode imaginary. At ζ = 0 the longitudinal modes have their shift for that direction.", "The values leave out spin–orbit coupling.", "The remaining notes are on the crystal's structure and ground state.", "The gap in r²SCAN+rVV10 is typically 20 to 30% too narrow, by our tests.", "With spin–orbit coupling a gap in r²SCAN+rVV10 is usually too narrow, so it needn't be nearer the real one than the gap without."], "structure": {"cell": {"a": 8.547}, "sites": [["Cs", "4a", 0, 0, 0], ["K", "8c", 0.25, 0.25, 0.25], ["Sb", "4b", 0.5, 0.5, 0.5]], "relaxed_in": "r²SCAN+rVV10", "starting_structure": "a calculated one from the Materials Project"}, "values": {"has_imaginary_modes": false, "highest_frequency_cm-1": 132, "optical_frequencies_at_gamma_cm-1": [56, 56, 56, 105, 105, 105, 114, 114, 114], "highest_longitudinal_frequency_at_gamma_cm-1": 126, "frequencies_at_zone_boundary_cm-1": {"X": [25, 25, 51, 63, 63, 80, 83, 89, 89, 125, 125, 132], "L": [33, 33, 40, 55, 55, 84, 105, 109, 109, 110, 110, 116]}, "dispersion_cm-1": {"(ζ, 0, 0)": {"ζ = 0": [0, 0, 0, 56, 56, 68, 105, 105, 114, 114, 114, 126], "ζ = 1/4*": [19, 19, 25, 53, 53, 70, 103, 103, 110, 116, 116, 127], "ζ = 1/2": [31, 31, 42, 50, 50, 73, 99, 99, 100, 120, 120, 129], "ζ = 3/4*": [28, 28, 50, 57, 57, 78, 88, 93, 93, 123, 123, 131], "ζ = 1": [25, 25, 51, 63, 63, 80, 83, 89, 89, 125, 125, 132]}, "(ζ, ζ, 0)": {"ζ = 0": [0, 0, 0, 56, 56, 68, 105, 105, 114, 114, 114, 126], "ζ = 1/4*": [18, 25, 37, 52, 58, 65, 101, 108, 110, 113, 115, 125], "ζ = 1/2": [25, 33, 42, 60, 62, 75, 94, 102, 108, 114, 115, 124], "ζ = 3/4*": [25, 33, 41, 63, 73, 75, 86, 93, 98, 119, 122, 128], "ζ = 1": [25, 25, 51, 63, 63, 80, 83, 89, 89, 125, 125, 132]}, "(ζ, ζ, ζ)": {"ζ = 0": [0, 0, 0, 56, 56, 68, 105, 105, 114, 114, 114, 126], "ζ = 1/8*": [14, 14, 26, 55, 55, 65, 105, 105, 114, 114, 114, 125], "ζ = 1/4": [24, 24, 43, 55, 55, 64, 106, 106, 111, 113, 113, 123], "ζ = 3/8*": [31, 31, 42, 55, 55, 76, 107, 107, 107, 111, 111, 119], "ζ = 1/2": [33, 33, 40, 55, 55, 84, 105, 109, 109, 110, 110, 116]}}, "density_of_states": {"bin_width_cm-1": 10, "percent_of_modes": [0, 1, 9, 11, 5, 8, 9, 7, 4, 10, 11, 13, 12, 0]}, "mean_frequency_cm-1": 79, "mean_frequency_by_element_cm-1": {"Cs": 44, "K": 102, "Sb": 69}, "debye_temperature_of_the_mean_frequency_K": 152, "widest_gap_cm-1": 0, "zero_point_energy_meV_per_atom": 14.7, "vibrational_free_energy_meV_per_atom": {"50 K": 12, "100 K": 2, "200 K": -34, "298 K": -83, "600 K": -276, "1000 K": -592}, "vibrational_entropy_J_per_K_mol_atoms": {"50 K": 12.6, "100 K": 26.1, "200 K": 42.3, "298 K": 52.1, "600 K": 69.4, "1000 K": 82.1}, "isochoric_heat_capacity_J_per_K_mol_atoms": {"50 K": 16.3, "100 K": 22.1, "200 K": 24.2, "298 K": 24.6, "600 K": 24.9, "1000 K": 24.9}, "isochoric_specific_heat_at_298_K_J_per_g_K": 0.295, "mean_on_site_force_constant_N_per_m": {"Cs": 20, "K": 25, "Sb": 37}, "rms_displacement_along_one_axis_at_298_K_Å": {"Cs": 0.214, "K": 0.177, "Sb": 0.139}, "rms_displacement_along_one_axis_at_0_K_Å": {"Cs": 0.059, "K": 0.069, "Sb": 0.048}}, "ground_state": {"method": "r²SCAN+rVV10", "program": "dft", "energy_above_hull_meV_per_atom": 0, "magnetic_order": "none"}, "notes_on_the_results": {"notes": ["The zone's boundary is listed only where a wave doubles the cell. The softest mode there has 81% of its kinetic energy on Cs and 14% on K, and moves the atoms mostly across the wavevector. Cs moves furthest.", "The spectrum has no gap wider than 6 cm⁻¹."]}, "run_times": {"this_property": ["r²SCAN+rVV10 single point, 3 runs (4 atoms, 256 k-points): 8 to 21 s each on 4 vCPUs (AMD EPYC), summing to 48 s.", "r²SCAN+rVV10 single point, 15 runs: from 14 s (8 atoms, 128 k-points) to 66 s (16 atoms, 64 k-points) on 16 vCPUs, summing to 6.8 min.", "r²SCAN DFPT permittivity and Born charges with their ground state (4 atoms, 5×5×5 k-mesh, further k-points of its own for the field's response): 33 s on 4 vCPUs (AMD EPYC).", "phonopy, phonon spectrum and thermal properties from given force constants (4 atoms): 1 s on 4 vCPUs (Intel Xeon).", "phonopy, phonon density of states from given force constants (4 atoms): 2 s on 4 vCPUs (AMD EPYC).", "phonopy, phonon dispersion from given force constants (4 atoms): 2 s on 4 vCPUs (AMD EPYC).", "Together these used 1.9 vCPU-hours."]}}